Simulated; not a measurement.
{"material": "amorphous SiO₂/largely crystalline HfO₂ with an oxide layer of 75% U and 25% Al", "family": "dipole layers between amorphous silica and largely crystalline hafnia", "design": {"dopant": "U", "codopant": "Al", "share": 25}, "added_cations_1e14_per_cm2": {"Al": 1.81, "U": 5.44}, "method": "Learned potentials made this structure. NEP89 quenched the two films, and PET-MAD relaxed them, and then, with every mass set to 25 u, melted the middle of the stack at 5000 K, held it at 3200 K for 4.5 ps, cooled it to 1400 K in 9 ps and then to 100 K, and relaxed it. r²SCAN at 500 eV (PAW, Γ point, dipole correction) then relaxed it for up to 12 steps, towards 0.12 eV/Å. Atoms tagged 0 stayed where the potentials put them, and those tagged 2 moved as one body. The undoped stacks' and crystalline oxides' values were calculated beforehand in the DFT code, with the same PAW files. A threshold shift is the vacuum step of a blank, which is the same stack with a layer of HfO₂, less this stack's.", "check_against_measurements": "This method missed its check: for six elements, differences between mean shifts were 0.32 V off, where 0.25 was allowed and predicting no change gives 0.44. That supports a large change's direction, and not its size. The other quantities are unchecked. Measured with Al alone, in other stacks: +40 mV for each 10¹⁴/cm² (Suarez-Segovia et al., IEEE Electron Device Letters), and +0.12 V for 0.56 nm of its oxide (Zheng et al., IEEE Transactions on Electron Devices, 2022). No measured shift was compared for U.", "limits": "There is no silicon channel, gate metal or fixed charge, and the layer was put at the interface by hand. The potentials have no explicit long-range electrostatics. PET-MAD's energies favour large dipoles more than r²SCAN's do, so it probably exaggerates differences between layers. The slab's free faces can set its gap. The melt's height is fixed by an assumed volume for each oxide, which the added thickness mostly repeats.", "note": "This is one small glass. Its step scatters from glass to glass by 0.6 to 1.2 V, depending on the layer, so only the mean of many is a prediction. A state's shares are as the DFT code divides it among the atoms, and another division would give other shares.", "zero_of_the_shifts": "The blank only adds HfO₂ to HfO₂, which should shift nothing, yet its vacuum step lies 0.26 ± 0.05 V from that of the stack with no layer, for an unknown cause. So the zero of these shifts is unsure by about that much, and those from the blank were mostly more negative than the measured ones. This layer's mean shift is negative from the blank and positive from the stack with no layer, so the calculation doesn't show which way it moves a threshold.", "threshold_shift_of_all_cells_V": {"mean": -0.113, "standard_error": 0.063, "cells": 118, "mean_from_the_stack_with_no_layer": 0.161}, "r2SCAN": {"vacuum_step_hafnia_less_silica_eV": -0.629, "slab_gap_eV": 1.733, "highest_filled_state_shares": {"O": 0.95, "Si": 0.0, "Hf": 0.05, "U": 0.0, "Al": 0.0}, "lowest_empty_state_shares": {"O": 0.09, "Si": 0.0, "Hf": 0.0, "U": 0.9, "Al": 0.0}, "threshold_shift_V": -1.161, "largest_force_left_eV_per_angstrom": 0.419, "dopants": {"Al": {"effective_coordination_number": 4.33, "oxygen_bond_angstrom": 1.801, "share_of_its_oxygens_on_Si": 0.0, "share_of_its_oxygens_on_Hf": 0.62}, "U": {"effective_coordination_number": 4.4, "oxygen_bond_angstrom": 1.999, "share_of_its_oxygens_on_Si": 0.09, "share_of_its_oxygens_on_Hf": 0.39}}, "Si_O_Si_bridges": 47, "oxygens_on_one_Si": 2, "O_O_bonds": 0}, "structure_from_the_learned_potentials": {"cell_angstrom": [10.5, 10.5, 30.0], "elements": "O O Si O Si O Si O O O O Si O Si O O Si O O O O O O Si O O O O Si O O O Si Si Si O O Si O O Si O Si O O Si Si O O Si O Si Si O Si Si O O O O O O O O O O O Si O O Si Si Hf O O Hf O Hf Hf O O O O O O Hf O Hf O O O O O Hf Hf O Hf Hf O O Hf Hf O O Hf Hf Hf O O Hf O Hf O O O O O O Hf Hf O O O Hf O Hf O O O O O O O O O O O O Hf O O O Hf Hf O O O O O U O U O O Al O O O O O O U U O Al O U O O O U O O", "tags": "11100011000100101010111111001111011110100100110001010000101110011011010122222211221222221121222212211121121121211122221212121121112111112112112111111111111111111111111111111", "positions_angstrom": [[6.56, 2.276, 10.236], [3.444, 5.838, 9.883], [0.66, 6.333, 10.948], [10.055, 2.446, 9.005], [4.059, 4.326, 6.055], [10.076, 6.903, 7.847], [3.542, 6.421, 11.408], [8.081, 1.432, 12.579], [9.13, 8.247, 5.968], [6.52, 6.773, 7.81], [8.006, 0.011, 5.9], [4.627, 9.03, 10.581], [5.602, 4.932, 5.989], [1.937, 6.441, 5.747], [1.184, 7.374, 9.794], [5.473, 0.71, 6.638], [6.462, 5.412, 11.904], [7.048, 4.171, 8.042], [7.315, 6.769, 12.145], [9.766, 10.467, 7.753], [8.828, 0.438, 10.202], [3.776, 8.044, 11.564], [3.665, 9.7, 9.466], [3.068, 0.709, 9.464], [4.755, 3.7, 9.458], [9.9, 7.077, 11.636], [3.003, 5.303, 5.209], [2.064, 6.485, 7.373], [8.861, 0.218, 11.8], [1.058, 3.751, 20.691], [2.049, 3.538, 9.4], [7.017, 4.17, 17.035], [3.913, 1.186, 6.482], [8.419, 7.719, 11.417], [6.35, 3.731, 9.467], [5.549, 7.941, 9.86], [7.124, 2.743, 14.739], [9.46, 9.825, 6.263], [6.789, 4.984, 10.381], [7.665, 1.368, 8.095], [1.809, 9.397, 6.005], [8.106, 7.819, 9.812], [6.841, 5.403, 6.987], [6.835, 9.361, 8.014], [8.329, 9.206, 12.081], [0.542, 3.368, 10.008], [6.793, 7.977, 8.869], [0.389, 10.054, 5.479], [3.007, 0.001, 5.772], [7.005, 2.534, 13.151], [3.948, 2.685, 5.763], [3.381, 4.423, 9.103], [1.074, 7.456, 8.208], [0.328, 6.162, 5.442], [9.141, 1.09, 8.769], [9.542, 6.713, 6.32], [0.645, 2.65, 11.461], [3.537, 4.511, 7.536], [3.977, 1.583, 10.482], [7.157, 4.134, 12.712], [0.099, 4.918, 10.313], [3.166, 1.264, 7.927], [1.465, 8.93, 7.568], [7.931, 8.658, 15.112], [4.841, 5.666, 12.11], [2.218, 7.992, 5.243], [10.41, 0.24, 12.222], [5.446, 1.391, 11.1], [8.254, 5.712, 6.207], [1.656, 0.647, 10.265], [6.946, 0.243, 7.144], [1.182, 1.135, 11.785], [9.852, 8.862, 24.353], [2.848, 2.365, 22.785], [8.097, 4.769, 24.78], [8.101, 0.955, 23.265], [9.846, 2.367, 22.782], [4.599, 0.955, 23.268], [8.012, 5.373, 19.359], [8.092, 1.265, 21.015], [2.849, 7.613, 22.768], [1.1, 10.007, 24.785], [8.018, 6.463, 21.111], [8.103, 10.011, 24.786], [9.85, 5.086, 22.965], [6.351, 8.864, 24.357], [6.349, 10.34, 22.976], [1.102, 6.2, 23.248], [9.648, 3.965, 18.861], [1.15, 6.407, 21.119], [4.597, 10.01, 24.791], [3.102, 5.732, 16.597], [9.855, 7.613, 22.765], [2.851, 3.618, 24.366], [6.35, 3.622, 24.361], [8.098, 2.325, 24.737], [2.872, 2.676, 20.705], [9.848, 3.619, 24.364], [9.852, 10.34, 22.97], [3.136, 4.396, 19.16], [4.547, 10.497, 19.397], [9.764, 2.708, 20.697], [4.602, 2.323, 24.741], [8.08, 3.816, 20.824], [6.428, 8.007, 20.647], [1.1, 0.954, 23.264], [1.192, 0.066, 19.424], [1.205, 9.017, 20.963], [1.1, 7.564, 24.724], [9.989, 7.87, 20.66], [1.1, 4.763, 24.782], [0.928, 5.151, 19.226], [9.534, 4.039, 15.948], [6.459, 9.665, 19.323], [6.35, 5.086, 22.96], [8.103, 7.571, 24.719], [6.345, 2.366, 22.781], [2.852, 5.083, 22.968], [2.803, 7.814, 20.607], [8.101, 6.204, 23.246], [4.355, 6.749, 18.713], [4.602, 4.767, 24.782], [0.988, 7.747, 16.423], [2.85, 8.862, 24.356], [1.13, 1.242, 21.13], [8.339, 10.45, 19.417], [1.096, 2.32, 24.738], [4.581, 6.475, 21.134], [1.921, 6.927, 18.83], [6.919, 7.108, 18.902], [6.352, 7.616, 22.767], [8.411, 6.775, 16.749], [6.014, 0.54, 16.372], [4.321, 3.008, 16.758], [9.981, 1.414, 19.164], [2.918, 1.356, 19.196], [4.604, 7.57, 24.719], [0.996, 0.718, 17.3], [6.252, 2.783, 20.691], [2.85, 10.338, 22.972], [2.749, 9.276, 18.997], [4.522, 3.784, 21.107], [4.601, 6.202, 23.247], [10.267, 2.472, 17.265], [5.296, 7.437, 16.181], [4.544, 8.996, 20.781], [6.664, 5.91, 14.682], [8.241, 9.013, 20.893], [1.988, 6.139, 11.919], [8.144, 5.076, 15.234], [5.583, 10.244, 11.163], [9.716, 8.139, 15.725], [5.982, 1.692, 18.992], [4.668, 9.257, 17.616], [3.093, 4.098, 17.353], [0.046, 9.743, 14.838], [4.618, 1.229, 21.141], [2.166, 0.99, 13.057], [2.817, 9.662, 15.466], [9.557, 6.395, 14.489], [9.823, 6.454, 19.226], [1.694, 0.582, 15.195], [6.633, 8.497, 16.964], [8.338, 1.79, 17.238], [4.586, 5.216, 19.875], [0.596, 2.098, 15.236], [6.351, 2.327, 16.818], [5.568, 1.987, 12.606], [6.139, 4.515, 19.434], [8.179, 9.485, 17.474], [3.248, 7.581, 17.298], [10.033, 9.35, 19.173], [1.345, 3.805, 17.567]]}, "structure_after_r2SCAN": {"cell_angstrom": [10.5, 10.5, 30.0], "elements": "O O Si O Si O Si O O O O Si O Si O O Si O O O O O O Si O O O O Si O O O Si Si Si O O Si O O Si O Si O O Si Si O O Si O Si Si O Si Si O O O O O O O O O O O Si O O Si Si Hf O O Hf O Hf Hf O O O O O O Hf O Hf O O O O O Hf Hf O Hf Hf O O Hf Hf O O Hf Hf Hf O O Hf O Hf O O O O O O Hf Hf O O O Hf O Hf O O O O O O O O O O O O Hf O O O Hf Hf O O O O O U O U O O Al O O O O O O U U O Al O U O O O U O O", "tags": "11100011000100101010111111001111011110100100110001010000101110011011010122222211221222221121222212211121121121211122221212121121112111112112112111111111111111111111111111111", "positions_angstrom": [[6.531, 2.252, 10.206], [3.425, 5.845, 9.869], [0.644, 6.329, 10.945], [10.055, 2.446, 9.005], [4.059, 4.326, 6.055], [10.076, 6.903, 7.847], [3.52, 6.408, 11.402], [8.035, 1.398, 12.533], [9.13, 8.247, 5.968], [6.52, 6.773, 7.81], [8.006, 0.011, 5.9], [4.601, 9.013, 10.568], [5.602, 4.932, 5.989], [1.937, 6.441, 5.747], [1.169, 7.376, 9.797], [5.473, 0.71, 6.638], [6.434, 5.392, 11.902], [7.048, 4.171, 8.042], [7.305, 6.731, 12.168], [9.766, 10.467, 7.753], [8.867, 0.419, 10.204], [3.759, 8.027, 11.554], [3.631, 9.678, 9.457], [3.028, 0.684, 9.449], [4.74, 3.702, 9.47], [9.884, 7.053, 11.652], [3.003, 5.303, 5.209], [2.064, 6.485, 7.373], [8.849, 0.184, 11.797], [0.926, 3.798, 20.532], [2.038, 3.54, 9.397], [6.838, 4.037, 16.888], [3.913, 1.186, 6.482], [8.403, 7.69, 11.432], [6.334, 3.722, 9.456], [5.537, 7.939, 9.847], [7.048, 2.634, 14.689], [9.46, 9.825, 6.263], [6.788, 4.955, 10.39], [7.665, 1.368, 8.095], [1.809, 9.397, 6.005], [8.091, 7.795, 9.827], [6.841, 5.403, 6.987], [6.835, 9.361, 8.014], [8.306, 9.182, 12.08], [0.528, 3.378, 9.996], [6.793, 7.977, 8.869], [0.389, 10.054, 5.479], [3.007, 0.001, 5.772], [6.952, 2.482, 13.096], [3.948, 2.685, 5.763], [3.369, 4.424, 9.101], [1.074, 7.456, 8.208], [0.328, 6.162, 5.442], [9.141, 1.09, 8.769], [9.542, 6.713, 6.32], [0.603, 2.643, 11.441], [3.537, 4.511, 7.536], [3.928, 1.569, 10.462], [7.122, 4.105, 12.721], [0.084, 4.923, 10.299], [3.166, 1.264, 7.927], [1.465, 8.93, 7.568], [7.436, 8.309, 15.203], [4.818, 5.641, 12.09], [2.218, 7.992, 5.243], [10.389, 0.234, 12.289], [5.402, 1.374, 11.057], [8.254, 5.712, 6.207], [1.606, 0.628, 10.241], [6.946, 0.243, 7.144], [1.146, 1.135, 11.754], [9.728, 8.932, 24.182], [2.724, 2.435, 22.613], [7.973, 4.839, 24.608], [7.976, 1.025, 23.093], [9.722, 2.437, 22.61], [4.475, 1.025, 23.096], [7.884, 5.524, 19.147], [7.95, 1.375, 20.744], [2.724, 7.682, 22.596], [0.976, 10.077, 24.614], [7.936, 6.596, 20.915], [7.979, 10.081, 24.614], [9.726, 5.155, 22.794], [6.226, 8.934, 24.186], [6.224, 10.409, 22.804], [0.978, 6.27, 23.076], [9.496, 4.006, 18.67], [1.0, 6.468, 20.962], [4.472, 10.08, 24.619], [2.869, 5.503, 16.353], [9.731, 7.683, 22.594], [2.726, 3.688, 24.194], [6.225, 3.691, 24.19], [7.974, 2.395, 24.565], [2.758, 2.727, 20.543], [9.724, 3.689, 24.192], [9.727, 10.409, 22.798], [3.025, 4.346, 18.957], [4.402, 10.554, 19.314], [9.596, 2.778, 20.547], [4.477, 2.393, 24.57], [7.971, 3.948, 20.676], [6.383, 8.172, 20.484], [0.976, 1.024, 23.092], [1.105, 0.09, 19.327], [1.046, 9.088, 20.842], [0.976, 7.634, 24.552], [9.865, 7.943, 20.494], [0.976, 4.833, 24.61], [0.809, 5.164, 19.088], [9.366, 3.945, 15.774], [6.35, 9.865, 19.165], [6.226, 5.156, 22.788], [7.979, 7.64, 24.547], [6.221, 2.436, 22.609], [2.728, 5.153, 22.796], [2.687, 7.884, 20.488], [7.976, 6.274, 23.074], [4.329, 6.593, 18.211], [4.477, 4.837, 24.61], [1.048, 7.582, 16.408], [2.726, 8.931, 24.184], [1.042, 1.297, 20.991], [8.283, 10.527, 19.068], [0.972, 2.39, 24.567], [4.359, 6.522, 20.863], [1.959, 6.851, 18.777], [6.736, 7.234, 18.753], [6.228, 7.686, 22.595], [8.349, 6.387, 16.855], [5.893, 0.387, 16.167], [4.126, 2.841, 16.544], [9.951, 1.465, 19.03], [2.781, 1.404, 19.031], [4.479, 7.64, 24.547], [0.886, 0.761, 17.113], [6.164, 2.883, 20.525], [2.726, 10.408, 22.8], [2.646, 9.314, 18.918], [4.417, 3.848, 20.923], [4.476, 6.272, 23.075], [10.077, 2.461, 17.161], [4.749, 7.672, 15.706], [4.464, 9.047, 20.66], [6.424, 5.763, 14.702], [8.184, 9.149, 20.662], [1.97, 6.119, 11.913], [7.94, 4.953, 15.148], [5.552, 10.234, 11.137], [9.449, 7.942, 16.03], [5.69, 1.845, 18.79], [4.529, 9.232, 17.545], [2.921, 3.941, 17.183], [-0.366, 9.467, 15.062], [4.487, 1.293, 20.985], [2.132, 1.008, 13.015], [2.55, 9.688, 15.297], [9.389, 6.534, 14.599], [9.77, 6.529, 19.038], [1.326, 0.486, 15.04], [6.2, 8.615, 16.691], [8.12, 1.589, 17.347], [4.464, 5.242, 19.64], [0.111, 1.886, 15.017], [6.146, 2.213, 16.703], [5.509, 1.982, 12.558], [6.057, 4.602, 19.268], [8.071, 9.279, 17.313], [3.014, 7.391, 17.014], [9.983, 9.375, 18.909], [1.18, 3.673, 17.422]]}, "run_times": ["melt and quench of 2 cells with the learned potential PET-MAD, 64 runs (173 atoms): 2,999 to 6,741 s each on 4 vCPUs (AMD EPYC, Intel Xeon).", "r²SCAN relaxation, 126 runs (173 atoms): 633 to 6,068 s each on 16 vCPUs (AMD EPYC, Intel Xeon).", "HSE06 single point, 4 runs (173 atoms): 687 to 966 s each on 16 vCPUs (AMD EPYC, Intel Xeon)."]}